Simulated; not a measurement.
{"formula": "MgCoNiGa", "space_group": "F-43m", "property": "magnetocrystalline anisotropy and orbital moments", "method": {"name": "r²SCAN with spin–orbit coupling, in the projected form, by second variation, summed by tetrahedra", "program": "dft", "known_error": "On 20 ferromagnetic metals in our tests, given their measured structures and orders, it had the measured easy direction for 16 and the anisotropy constant within a factor of two for 10, but another order can reverse its sign. r²SCAN has no unique form for spins that can tilt. On 60 random magnets with small cells, in the DFT code but with smearing, older PAW data and coarser k-meshes, the spin–orbit part in its multicollinear form, which we trust less, differed from the projected form's by a median of 21%, and had the other sign for 6. In the projected form, second variation came within 10% of self-consistent runs for 56 of the 58 of those that had both."}, "notes": ["The anisotropy is for 0 K, and includes the dipolar energy. We haven't tested the orbital moments against measurements.", "The remaining notes are on the crystal's structure and ground state.", "r²SCAN puts the magnetic metals Cr, Fe and Co too low in energy beside many of their compounds, so one that has been made can seem unstable, most of all where that element is among its competing phases.", "r²SCAN can give a metal moments that are too large, or that the real one lacks, and can choose the wrong order."], "structure": {"cell": {"a": 5.863}, "sites": [["Mg", "4a", 0, 0, 0], ["Co", "4c", 0.25, 0.25, 0.25], ["Ni", "4d", 0.75, 0.75, 0.75], ["Ga", "4b", 0.5, 0.5, 0.5]], "relaxed_in": "r²SCAN", "starting_structure": "a calculated one from the Open Quantum Materials Database"}, "values": {"anisotropy_constant_MJ_per_m3": 0.14, "anisotropy_energy_meV_per_magnetic_atom": 0.043, "easy_axis": "c", "direction_is_clear_of_the_k_point_error": true, "orbital_moments_μB": {"spins along c": {"Co": 0.05}, "spins along a": {"Co": 0.056}}}, "ground_state": {"method": "r²SCAN", "program": "dft", "energy_above_hull_meV_per_atom": 94, "magnetic_order": "antiferromagnetic"}, "notes_on_the_results": {"notes": ["In the calculated order, spins are opposed in 2/3 of the Co–Co pairs at 4.15 Å and in none at 5.86 Å. The real crystal's pattern can be another.", "Spin–orbit coupling is added to the collinear state by second variation. In r²SCAN the spin moments within atomic spheres are Co ±1.32 μB.", "The easy axis is c. Spins at right angles to it, along a, cost 0.043 meV per magnetic atom more, so K = 0.137 MJ/m³, to within about 0.018 from the k-points and how they are summed. The order has less symmetry than the crystal, and this is for the domain whose spins are reversed by the shortest step along [011] and kept by that along [110].", "In meV per magnetic atom, the energy along a less that along c is made of +0.045 from spin–orbit coupling in second variation with smearing, +0.001 from removing the smearing and −0.003 from the dipolar fields between the atoms (without a sample's shape). Half the change in each element's spin–orbit energy is Mg +0.000, Co +0.046, Ni −0.017, Ga +0.013. That splits what two elements cause together equally between them, and would add up to the first part if second order were exact.", "Orbital moments are means over a site's atoms, projected on orthogonalised (Löwdin) atomic orbitals, in second variation, and positive where parallel to the atom's spin.", "The dipolar part is summed over the spin density of the run without spin–orbit coupling. It leaves out each atom's field on itself, taking an atom to be all the points that lie nearest to it. With touching spheres as the atoms, it would be −0.004 meV per magnetic atom, in place of −0.003.", "In its projected form, r²SCAN sees the spin density only along the direction that is being tested, so a tilt of the spins away from that direction has no exchange field.", "The finest k-mesh has 4,536 points. The directions' energies are summed on it by tetrahedra, which have no smearing but converge more slowly with the k-mesh. The density, the spin and orbital moments and the elements' shares have a Gaussian smearing of 0.1 eV. The PAW data and the cutoff, of 561 eV, are the defaults of the DFT code."]}, "run_times": {"this_property": ["r²SCAN single point (8 atoms, 567 k-points, spin-polarised): 70 s on 4 vCPUs (Intel Xeon).", "NumPy and SciPy, dipolar sum over the spin density: 9 s on 4 vCPUs (Intel Xeon).", "r²SCAN single point with force-theorem magnetic anisotropy, continued from the converged state (8 atoms, 567 k-points, 4,536-point k-mesh for the non-self-consistent bands, spin-polarised): 17 min on 4 vCPUs (Intel Xeon).", "Together these used 74 vCPU-minutes."]}}